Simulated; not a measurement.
{"formula": "Nb9VO25", "space_group": "I-4", "property": "relaxed structure and formation energy", "method": {"name": "r²SCAN", "program": "dft", "known_error": "On oxides and halides in our tests, it missed measured formation enthalpies by 0.07 eV per atom and volumes by 1% on average. Its competing phases and elements may have used any of our builds. Put on one zero, their energies agreed within 0.13 meV per atom in nine of ten, but about one magnetic run in fifty ended in another state."}, "notes": ["The hull is built from a list of measured and predicted phases of these elements, in the same method. Most of those were relaxed by a learned potential and then loosely by DFT, which in a few left the potential's cell as it was.", "In our tests the cohesive energies of 22 transition metals missed by 0.4 eV per atom on average, and a compound carries its elements' errors in proportion.", "A label such as Nb1 counts that element's sites, in the structure's order.", "The formation energy is relative to bcc Nb, bcc V and O₂ molecules.", "Our list of phases has no other structure of this formula, so none was compared.", "The relaxed crystal is itself among the listed phases, one from the Materials Project.", "In our tests on thirteen oxides of pentavalent V, the gap in r²SCAN was from 13% narrower than the measured one to 30% wider, and more often wider."], "caution": "Some of these results are doubtful; see the notes after them.", "structure": {"cell": {"a": 15.79, "c": 3.818}, "sites": [["Nb", "2a", 0, 0, 0], ["Nb", "8g", 0.106, 0.2183, 0.0002], ["Nb", "8g", 0.1161, 0.6752, 0.992], ["V", "2c", 0, 0.5, 0.25], ["O", "2b", 0, 0, 0.5], ["O", "8g", 0.012, 0.7204, 0.9924], ["O", "8g", 0.0515, 0.116, 0.0013], ["O", "8g", 0.055, 0.4271, 0.4894], ["O", "8g", 0.112, 0.2513, 0.4979], ["O", "8g", 0.1473, 0.6584, 0.5012], ["O", "8g", 0.1764, 0.783, 0.0076]], "relaxed_in": "r²SCAN", "before_relaxation": {"source": "a calculated one from the Materials Project", "space_group": "I-4", "cell": {"a": 15.924, "c": 3.853}, "sites": [["Nb", "2a", 0, 0, 0], ["Nb", "8g", 0.1063, 0.2185, 0.0028], ["Nb", "8g", 0.1158, 0.6746, 0.9906], ["V", "2c", 0, 0.5, 0.25], ["O", "2b", 0, 0, 0.5], ["O", "8g", 0.0114, 0.7199, 0.9924], ["O", "8g", 0.0512, 0.1162, 0.004], ["O", "8g", 0.0539, 0.4269, 0.4905], ["O", "8g", 0.1122, 0.2518, 0.4999], ["O", "8g", 0.1473, 0.6579, 0.4993], ["O", "8g", 0.176, 0.7827, 0.0057]]}}, "values": {"formation_energy_eV_per_atom": -2.863, "energy_above_hull_meV_per_atom": 0, "cohesive_energy_eV_per_atom": 6.68, "band_gap_eV": 2.54, "gap_is_direct": false, "least_direct_gap_eV": 2.75, "density_g_per_cm3": 4.49, "volume_Å3_per_atom": 13.6, "magnetic_order": "none", "dimensions_of_bonding": 3, "is_polar": false, "nearest_neighbours_Å": {"V–O": 1.71, "Nb–O": 1.79}, "neighbours": {"Nb1": "6 O (2 at 1.91 and 4 at 2.00 Å) [NbO₆ octahedron]", "Nb2": "6 O at 1.83 to 2.28 Å [NbO₆ octahedron, uneven bonds, angles 75 to 105°]", "Nb3": "6 O (5 at 1.79 to 2.02 and 1 at 2.32 Å) [NbO₆ octahedron, uneven bonds, angles 73 to 107°]", "V": "4 O at 1.71 Å [VO₄ tetrahedron, angles 107 to 115°]", "O1, O3 and O7": "2 Nb at 1.83 to 2.00 Å (171 to 180° apart)", "O2": "2 Nb at 1.79 and 2.10 Å (176° apart)", "O4": "1 V at 1.71 Å and 1 Nb at 2.02 Å (V–O–Nb 136°)", "O5 and O6": "3 Nb (2 at 1.96 to 2.02 and 1 at 2.28 to 2.32 Å, the nearest two 147 to 149° apart)"}, "shortest_distances_of_other_pairs_Å": {"Nb–Nb": 3.4, "Nb–V": 3.46, "V–V": 3.82}, "lowest_mixture_of_other_formulas": [{"formula": "Nb2O5", "space_group": "C2/c", "share_of_atoms": 0.8, "formation_energy_eV_per_atom": -2.889, "structure_is_from": "the Materials Project"}, {"formula": "NbVO5", "space_group": "Pnma", "share_of_atoms": 0.2, "formation_energy_eV_per_atom": -2.718, "structure_is_from": "the Materials Project"}], "energy_above_that_mixture_meV_per_atom": -8}, "notes_on_the_results": {"notes": ["A learned potential took the relaxation's first steps, and DFT finished it. Its relaxation looked for no distortion of lower symmetry, except any that an order of spins or orbitals brings. A separate calculation of its harmonic phonons, in the same method, gave an imaginary mode. That may mean that the crystal would distort at 0 K. These values are for the structure as given.", "Through its 6 O, Nb1 shares corners with 6 Nb (Nb–O–Nb 176 to 180°). Through its 6 O, Nb2 shares edges with 2 Nb, and corners with 5 Nb (Nb–O–Nb 149 to 176°). Through its 6 O, Nb3 shares edges with 2 Nb, and corners with 4 Nb (Nb–O–Nb 147 to 176°) and 1 V. Through its 4 O, V shares corners with 4 Nb.", "No moments survive from a start with parallel spins.", "The band gap is indirect, from the zone-boundary point k = (0.5, 0.5, 0.5) to Γ. The least direct gap lies at Γ. Here k is in the reciprocal axes of the conventional cell."]}, "run_times": {"relaxation_and_ground_state": ["The learned potential PET-OMat, first guess at the structure, which DFT may not use (35 atoms): 12 s on 4 vCPUs (AMD EPYC).", "r²SCAN single point (35 atoms, 24 k-points, spin-polarised): 12 s on 16 vCPUs (AMD EPYC).", "r²SCAN single point (35 atoms, 80 k-points): 78 s on 4 vCPUs (Intel Xeon Platinum 8488C).", "r²SCAN relaxation (35 atoms, 24 k-points, 7 steps): 37 s on 4 vCPUs (AMD EPYC 9R45).", "r²SCAN single point with band energies (35 atoms, 24 k-points, bands at 48 k-points): 71 s on 4 vCPUs (Intel Xeon 6975P-C).", "r²SCAN single point with band energies (35 atoms, 24 k-points, bands at 22 k-points): 26 s on 16 vCPUs (Intel Xeon).", "Together these used 23 vCPU-minutes."]}}